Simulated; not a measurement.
{"formula": "Pd2PtCu", "space_group": "Cmmm", "property": "relaxed structure and formation energy", "method": {"name": "r²SCAN", "program": "dft", "known_error": "On alloys and other crystals with few anions or none in our tests, it missed measured formation enthalpies by 0.05 eV per atom and volumes by 1.5% on average. Its competing phases and elements may have used one too. Put on one zero, their energies agreed within 0.13 meV per atom in nine of ten, but about one magnetic run in fifty ended in another state."}, "notes": ["A learned potential took the relaxation's first steps, and DFT finished it. No distortion of lower symmetry was looked for, except any that an order of spins or orbitals brings, so the crystal may be unstable against one.", "The values with spin–orbit coupling rest on a further run, with no atom moved. All the others leave it out.", "The hull is built from a list of measured and predicted phases of these elements, in the same method. Most of those were relaxed by a learned potential and then loosely by DFT, which in a few left the potential's cell as it was.", "In our tests the cohesive energies of 22 transition metals missed by 0.4 eV per atom on average, and a compound carries its elements' errors in proportion.", "The states at the Fermi level are averaged over about 0.1 eV.", "The formation energy is relative to fcc Pd (ferromagnetic in r²SCAN, unlike the real metal; the moments lower that metal by about 10 meV per Pd atom), fcc Pt and fcc Cu.", "Our list of phases has no other structure of this formula, so none was compared."], "values": {"formation_energy_eV_per_atom": -0.102, "energy_above_hull_meV_per_atom": 0, "cohesive_energy_eV_per_atom": 4.55, "band_gap_eV": 0.0, "states_at_fermi_level_per_eV_per_atom": 0.97, "unenhanced_sommerfeld_coefficient_mJ_per_K2_per_mol_of_atoms": 2.28, "density_g_per_cm3": 13.73, "volume_Å3_per_atom": 14.25, "magnetic_order": "none", "formation_energy_with_spin_orbit_eV_per_atom": -0.104, "band_gap_with_spin_orbit_eV": 0.0, "states_at_fermi_level_with_spin_orbit_per_eV_per_atom": 0.93, "dimensions_of_bonding": 3, "is_polar": false, "nearest_neighbours_Å": {"Pd–Pd": 2.7, "Pt–Cu": 2.7}, "neighbours": {"Pd": "4 Pd (2 at 2.70 and 2 at 2.73 Å), 4 Pt at 2.73 Å and 4 Cu at 2.73 Å [cuboctahedron]", "Pt": "2 Cu at 2.70 Å, 8 Pd at 2.73 Å and 2 Pt at 2.73 Å [cuboctahedron]", "Cu": "2 Pt at 2.70 Å, 8 Pd at 2.73 Å and 2 Cu at 2.73 Å [cuboctahedron]"}, "lowest_mixture_of_other_formulas": [{"formula": "Pd5Pt2Cu", "space_group": "Immm", "share_of_atoms": 0.667, "formation_energy_eV_per_atom": -0.067, "structure_is_by_analogy": true}, {"formula": "PdCu", "space_group": "Pm-3m", "share_of_atoms": 0.167, "formation_energy_eV_per_atom": -0.124, "structure_is_from": "the Materials Project"}, {"formula": "PtCu", "space_group": "R-3m", "share_of_atoms": 0.167, "formation_energy_eV_per_atom": -0.184, "structure_is_from": "the Materials Project"}], "energy_above_that_mixture_meV_per_atom": -6}, "structure": {"cell": {"a": 5.401, "b": 7.736, "c": 2.729}, "sites": [["Pd", "4e", 0.25, 0.25, 0], ["Pt", "2c", 0.5, 0, 0.5], ["Cu", "2d", 0, 0, 0.5]], "relaxed_in": "r²SCAN", "before_relaxation": {"source": "a calculated one from the Alexandria database", "space_group": "Cmmm", "cell": {"a": 5.45, "b": 7.847, "c": 2.757}, "sites": [["Pd", "4e", 0.25, 0.25, 0], ["Pt", "2c", 0.5, 0, 0.5], ["Cu", "2d", 0, 0, 0.5]]}}, "notes_on_the_results": {"notes": ["The relaxed crystal is itself among the listed phases, one from Alexandria.", "No lower state came from starting with parallel or opposed spins."]}, "run_times": {"relaxation_and_ground_state": ["The learned potential PET-MAD, first guess at the structure, which DFT may not use (4 atoms): 11 s on 4 vCPUs (AMD EPYC).", "r²SCAN single point, 16 runs: from 7 s (4 atoms, 640 k-points, light settings) to 26 s (8 atoms, 300 k-points, spin-polarised, light settings) on 4 vCPUs (AMD EPYC), summing to 3.9 min.", "r²SCAN single point (8 atoms, 330 k-points, spin-polarised, light settings): 9 s on 16 vCPUs (AMD EPYC).", "r²SCAN relaxation (4 atoms, 704 k-points, 6 steps): 17 s on 4 vCPUs (AMD EPYC).", "r²SCAN relaxation (4 atoms, 3,456 k-points, 5 steps): 16 s on 16 vCPUs (AMD EPYC).", "r²SCAN single point with band energies (4 atoms, 768 k-points, bands at 553 k-points): 21 s on 4 vCPUs (AMD EPYC).", "r²SCAN single point with density of states (4 atoms, 2,662 k-points): 24 s on 4 vCPUs (AMD EPYC).", "r²SCAN+SOC single point with density of states (4 atoms, 2,662 k-points): 28 s on 16 vCPUs (AMD EPYC).", "Together these used 35 vCPU-minutes."]}}